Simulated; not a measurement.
{"formula": "V12Si3As", "space_group": "Pmmm", "property": "relaxed structure and formation energy", "method": {"name": "r²SCAN", "program": "dft", "known_error": "On magnetic metals in our tests, it missed measured formation enthalpies by 0.08 eV per atom and volumes by 2% on average. Its competing phases and elements may have used any of our builds. Put on one zero, their energies agreed within 0.13 meV per atom in nine of ten, but about one magnetic run in fifty ended in another state."}, "notes": ["A learned potential took the relaxation's first steps, and DFT finished it. No distortion of lower symmetry was looked for, except any that an order of spins or orbitals brings, so the crystal may be unstable against one.", "The hull is built from a list of measured and predicted phases of these elements, in the same method. Most of those were relaxed by a learned potential and then loosely by DFT, which in a few left the potential's cell as it was.", "In our tests the cohesive energies of 22 transition metals missed by 0.4 eV per atom on average, and a compound carries its elements' errors in proportion.", "The states at the Fermi level are averaged over about 0.1 eV.", "A label such as V1 counts that element's sites, in the structure's order.", "The formation energy is relative to bcc V, diamond Si and black As (not its usual form).", "Our list of phases has no other structure of this formula, so none was compared."], "caution": "Some of these results are doubtful; see the notes after them.", "structure": {"cell": {"a": 4.688, "b": 4.688, "c": 9.36}, "sites": [["V", "2i", 0.251, 0, 0], ["V", "2j", 0.2433, 0, 0.5], ["V", "2r", 0, 0.5, 0.1254], ["V", "2r", 0, 0.5, 0.372], ["V", "4v", 0.5, 0.2462, 0.2473], ["Si", "1f", 0.5, 0.5, 0], ["Si", "2q", 0, 0, 0.2498], ["As", "1h", 0.5, 0.5, 0.5]], "relaxed_in": "r²SCAN", "before_relaxation": {"source": "a guess, made by putting other elements into another crystal's structure, and relaxing or resizing it with learned potentials", "space_group": "Pmmm", "cell": {"a": 4.691, "b": 4.695, "c": 9.37}, "sites": [["V", "2i", 0.2515, 0, 0], ["V", "2j", 0.2456, 0, 0.5], ["V", "2r", 0, 0.5, 0.1247], ["V", "2r", 0, 0.5, 0.3727], ["V", "4v", 0.5, 0.2479, 0.2477], ["Si", "1f", 0.5, 0.5, 0], ["Si", "2q", 0, 0, 0.2497], ["As", "1h", 0.5, 0.5, 0.5]]}}, "values": {"formation_energy_eV_per_atom": -0.517, "energy_above_hull_meV_per_atom": 1, "cohesive_energy_eV_per_atom": 5.08, "band_gap_eV": 0.0, "states_at_fermi_level_per_eV_per_atom": 1.2, "unenhanced_sommerfeld_coefficient_mJ_per_K2_per_mol_of_atoms": 2.83, "density_g_per_cm3": 6.22, "volume_Å3_per_atom": 12.86, "magnetic_order": "ferromagnetic", "kind_of_order_is_decided_in_this_method": false, "net_moment_μB_per_formula_unit": 1.61, "dimensions_of_bonding": 3, "is_polar": false, "nearest_neighbours_Å": {"V–V": 2.28, "V–Si": 2.6, "V–As": 2.63}, "neighbours": {"V1 and V3": "10 V (2 at 2.31 to 2.35 and 8 at 2.84 to 2.87 Å) and 4 Si at 2.62 Å", "V2 and V4": "10 V (2 at 2.28 to 2.41 and 8 at 2.87 to 2.89 Å), 2 Si at 2.61 Å and 2 As at 2.63 Å", "V5": "10 V (2 at 2.31 to 2.38 and 8 at 2.84 to 2.89 Å), 3 Si (1 at 2.60 and 2 at 2.61 Å) and 1 As at 2.65 Å", "Si1 and Si2": "12 V at 2.60 to 2.62 Å [icosahedron]", "As": "12 V (8 at 2.63 and 4 at 2.65 Å) [AsV₁₂ icosahedron]"}, "lowest_mixture_of_other_formulas": [{"formula": "V3Si", "space_group": "Pm-3n", "share_of_atoms": 0.5, "formation_energy_eV_per_atom": -0.509, "structure_is_from": "the Materials Project"}, {"formula": "V6SiAs", "space_group": "Pm-3", "share_of_atoms": 0.5, "formation_energy_eV_per_atom": -0.526, "structure_is_from": "OQMD"}], "energy_above_that_mixture_meV_per_atom": 1}, "notes_on_the_results": {"notes": ["The relaxed crystal is itself among the listed phases, one built by analogy with a form of V₁₂Ge₃As.", "The magnetic order is undecided, since the lowest states are too close to rank with confidence. DFT often gives a metal weak moments that the real one lacks, so this one's may not be real."]}, "run_times": {"relaxation_and_ground_state": ["The learned potential PET-OMat, first guess at the structure, which DFT may not use (16 atoms): 10 s on 4 vCPUs (AMD EPYC).", "r²SCAN single point, 2 runs (16 atoms): 16 s (180 k-points, light settings) and 36 s (48 k-points, spin-polarised) on 4 vCPUs (Intel Xeon).", "r²SCAN single point, 12 runs (16 atoms): from 7 s to 37 s (both of those: 180 k-points, spin-polarised, light settings) on 16 vCPUs, summing to 3.1 min.", "r²SCAN relaxation, 2 runs (16 atoms, 5 steps): 18 s (448 k-points) and 30 s (180 k-points, spin-polarised) on 16 vCPUs.", "r²SCAN single point with band energies (16 atoms, 448 k-points, bands at 203 k-points, spin-polarised): 26 s on 16 vCPUs (AMD EPYC).", "Together these used 73 vCPU-minutes."]}}